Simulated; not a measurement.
{"formula": "Pd2OF2", "space_group": "I4_1/amd", "property": "relaxed structure and formation energy", "method": {"name": "r²SCAN", "program": "dft", "known_error": "On oxides and halides in our tests, it missed measured formation enthalpies by 0.07 eV per atom and volumes by 1% on average. Its competing phases and elements may have used any of our builds. Put on one zero, their energies agreed within 0.13 meV per atom in nine of ten, but about one magnetic run in fifty ended in another state."}, "notes": ["The hull is built from a list of measured and predicted phases of these elements, in the same method. Most of those were relaxed by a learned potential and then loosely by DFT, which in a few left the potential's cell as it was.", "In our tests the cohesive energies of 22 transition metals missed by 0.4 eV per atom on average, and a compound carries its elements' errors in proportion.", "The formation energy is relative to fcc Pd (ferromagnetic in r²SCAN, unlike the real metal; the moments lower that metal by about 10 meV per Pd atom), O₂ molecules and F₂ molecules.", "Our list of phases has no other structure of this formula, so none was compared.", "In our tests on compounds of Rh, Ir, Pd, Pt or Au with oxygen or a halogen, the gap in r²SCAN was typically 30 to 50% narrower than HSE06's, which may itself be too wide."], "structure": {"origin_choice": 2, "cell": {"a": 6.005, "c": 10.413}, "sites": [["Pd", "8c", 0, 0, 0], ["O", "4a", 0, 0.75, 0.125], ["F", "8e", 0, 0.25, 0.1309]], "relaxed_in": "r²SCAN", "before_relaxation": {"source": "a calculated one from the Open Quantum Materials Database", "space_group": "Fddd", "origin_choice": 2, "cell": {"a": 7.285, "b": 9.604, "c": 9.949}, "sites": [["Pd", "16c", 0, 0, 0], ["O", "8a", 0.125, 0.125, 0.125], ["F", "16g", 0.125, 0.125, 0.3947]]}}, "values": {"formation_energy_eV_per_atom": -0.973, "energy_above_hull_meV_per_atom": 109, "cohesive_energy_eV_per_atom": 3.53, "band_gap_eV": 1.22, "gap_is_direct": true, "least_direct_gap_eV": 1.22, "density_g_per_cm3": 4.72, "volume_Å3_per_atom": 18.78, "magnetic_order": "none", "dimensions_of_bonding": 3, "is_polar": false, "nearest_neighbours_Å": {"Pd–O": 1.99, "Pd–F": 2.03}, "neighbours": {"Pd": "2 O at 1.99 Å and 2 F at 2.03 Å [PdO₂F₂ square, angles 83 to 97°]", "O": "4 Pd at 1.99 Å", "F": "2 Pd at 2.03 Å (96° apart)"}, "shortest_distances_of_other_pairs_Å": {"Pd–Pd": 3.0}, "lowest_mixture_of_other_formulas": [{"formula": "PdF2", "space_group": "Pa-3", "share_of_atoms": 0.6, "formation_energy_eV_per_atom": -1.412, "structure_is_from": "the Materials Project"}, {"formula": "PdO", "space_group": "P4_2/mmc", "share_of_atoms": 0.4, "formation_energy_eV_per_atom": -0.586, "structure_is_from": "the Materials Project"}], "energy_above_that_mixture_meV_per_atom": 109}, "notes_on_the_results": {"notes": ["DFT reaches this structure both by itself and after a learned potential has taken the relaxation's first steps. No distortion of lower symmetry was looked for, except any that an order of spins or orbitals brings, so the crystal may be unstable against one.", "The crystal's relaxation began in space group Fddd with 10 atoms in the primitive cell, and ended within 0.03 Å of the higher symmetry of space group I4_1/amd.", "Through its 2 O and 2 F, Pd shares edges with 2 Pd, and corners with 4 Pd (Pd–O–Pd 115°).", "The PdF₂ in the mixture lies 2 meV per atom below its usual form, which is in space group P4_2/mnm (COD 2310524).", "The relaxed crystal is itself among the listed phases, one from OQMD.", "No moments survive from a start with parallel spins.", "The band gap is direct, at a point near k = (0.12, 0.13, 0). The valence bands are as high at Γ, to within 0.01 eV. Here k is in the reciprocal axes of the conventional cell."]}, "run_times": {"relaxation_and_ground_state": ["The learned potential PET-MAD, first guess at the structure, which DFT may not use (10 atoms): 10 s on 4 vCPUs (Intel Xeon).", "r²SCAN single point, 2 runs (10 atoms, 4×4×4 k-mesh, spin-polarised): 12 to 16 s each on 4 vCPUs (AMD EPYC).", "r²SCAN relaxation, 4 runs (10 atoms, 4×4×4 k-mesh): from 9 s (2 steps) to 17 s (7 steps) on 4 vCPUs (AMD EPYC), summing to 52 s.", "r²SCAN relaxation (10 atoms, 6×6×6 k-mesh, 2 steps): 8 s on 16 vCPUs (AMD EPYC).", "r²SCAN single point with band energies, 2 runs (10 atoms, 4×4×4 k-mesh): 11 s (bands at 20 k-points) and 15 s (bands at 67 k-points) on 4 vCPUs (AMD EPYC).", "Together these used 9.9 vCPU-minutes."]}}